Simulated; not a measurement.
{"fragment": "cyclo[C(C(C)(CH3))CHCHC(CH)CHCH]", "formula": "C10H8", "face": "Ru(10-11)", "about": "Part of a network of reactions for the thermal atomic layer deposition of Ru on itself. The slab was cut from the crystal at rev-vdW-DF2's lattice (a = 2.711, c = 4.276 Å), and is 6.5 Å thick, with its lowest 50% of atoms held. In rev-vdW-DF2 its surface energy is 10% above that of the lowest face that was tried, (0001). In rev-vdW-DF2's tests of this slab with Cl, CO and an adatom, a finer k-mesh than the energies' moved an energy of adsorption by up to 0.02 eV (1.0%), a wider cell (where the site was the same) by 0.008 eV (0.4%), and more held layers by 0.09 eV (4.8%), where the percentages are of those energies' mean size.", "method": "Plane-wave PAW DFT. rev-vdW-DF2 made the structures and vibrations, from starts that learned potentials proposed, and r²SCAN+rVV10, optB88-vdW and RPBE are single points on those structures. optB88-vdW is close kin to rev-vdW-DF2, so their agreement shows little, and RPBE has no dispersion, so it binds large fragments too weakly. A star marks what is adsorbed. Each fragment is alone in its cell on a clean face, where a film that grows is crowded and rough. Energies are electronic, with no zero-point energy unless they say so. The slab is Ru96, with its lowest 48 atoms held, in a cell of 1.59 nm² by 22.5 Å, with a dipole correction. Its k-mesh is 2×2 shifted for structures and 2×2 shifted for energies, which are extrapolated from a Gaussian smearing of 0.2 eV. Each energy had a search for lower electronic states. rev-vdW-DF2's also tested for a magnet, and the other methods have spin only where it found one. Free molecules and solids were relaxed in rev-vdW-DF2 too, in cells and meshes of their own, and each method has one cutoff for them and the slab. Atoms count as bonded within 1.22 times the sum of their covalent radii plus 0.1 Å, and hollows of different stacking aren't told apart. Wavenumbers are with the slab held still, so by the reduced mass the stretch of a bond to one of its atoms is too low, by up to about half where that atom is much the lighter.", "search": "The learned potential PET-MAD relaxed 112 starts, which were made by docking it at random sites. It then tried 96 changes to the lowest. Another learned potential relaxed 144 more starts. DFT relaxed 4 of the proposed structures.", "known_errors": ["Against 9 binding energies of H, O and small molecules on Ru, Rh and Ir, derived from measurements, the mean absolute error was 0.33 eV (29% of the mean size) in rev-vdW-DF2, 0.49 (43%) in r²SCAN+rVV10, 0.33 (29%) in optB88-vdW and 0.29 (25%) in RPBE. In rev-vdW-DF2, all of them were too strong. RPBE's error is mostly that of NH₃ and two alkanes, which it binds too weakly or not at all. In rev-vdW-DF2, 7 differences between them of over 0.2 eV (0.61 on average) were 25% off, and 100% had the right sign. So rev-vdW-DF2 missed our pass mark (0.2 eV and 25%, with differences under 50% off and 85% right in sign). Trends between faces are barely tested. No measured case had a halogen, a precursor or a large ligand, or was on Mo or a compound.", "A random 75 early fragments were searched again, about three times as hard and from another seed. In rev-vdW-DF2 that found a state over 0.1 eV lower (3% of a mean formation energy) in 6 of them, by at most 0.8 eV. The larger ones among them had had about 50 to 65 starts on PET-MAD, where later ones have 112."], "first_starts_that_became_something_else_on_PET-MAD": {"cyclo[C(C(C)(CH3))CCHC(CH)CHCH]* + H*": 6, "cyclo[C(C(C)(CH3))CHCC(CH)CHCH]* + H*": 6, "[CH][C]1[CH][CH][C]2([C][C]2[CH3])[CH][CH]1*": 4, "cyclo[C(C(C)(CH3))CHCHC(C)CHCH]* + H*": 3, "others": 6}, "formation_energy_eV": {"reaction": "10 CH4(g) → cyclo[C(C(C)(CH3))CHCHC(CH)CHCH]* + 16 H2(g)", "rev-vdW-DF2": 7.28, "r²SCAN+rVV10": 8.28, "optB88-vdW": 7.59, "RPBE": 11.1, "range": "3.82 eV, 45% of their mean size (1.00 eV without RPBE)", "signs": "agree"}, "in_rev-vdW-DF2": {"bonded": "C to 4 Ru; C to 1 Ru (×7); C to 2 Ru", "bonds_to_the_slab_Å": {"C1–Ru(s)": [2.08, 2.12, 2.15, 2.26], "C2–Ru(s)": [2.23], "C7–Ru(s)": [2.48], "C8–Ru(s)": [2.27], "C10–Ru(s)": [2.17], "C12–Ru(s)": [2.15], "C13–Ru(s)": [2.03, 2.19], "C15–Ru(s)": [2.22], "C17–Ru(s)": [2.17]}, "own_bonds_Å": {"C1–C2": 1.45, "C2–C3": 1.51, "C2–C7": 1.48, "C7–C8": 1.45, "C8–C10": 1.45, "C10–C12": 1.45, "C12–C13": 1.45, "C12–C15": 1.46, "C7–C17": 1.44, "C15–C17": 1.43}, "bader_charge_e": -1.18, "bader_charges_e": {"C1": -0.57, "C2": -0.06, "C3": 0.03, "C7": -0.06, "C8": -0.1, "C10": -0.11, "C12": -0.07, "C13": -0.32, "C15": -0.11, "C17": -0.11}, "work_function_eV": {"clean": 5.2, "with_it": 4.52}, "d_band_centre_of_the_bonded_atoms_when_clean_eV": -1.37, "largest_move_of_a_slab_atom_Å": 0.19, "wavenumbers_cm-1": "117 131 163 182 213 224 291 338 345 394 403 443 477 494 503 540 559 573 609 626 678 721 752 780 797 819 836 914 944 993 1001 1025 1075 1081 1186 1212 1240 1246 1285 1325 1348 1366 1384 1410 1420 1422 2906 2949 2977 3001 3016 3049 3063 3067", "poses_and_their_eV_above_it_on_the_structures_mesh": [["C to 4 Ru; C to 1 Ru (×7); C to 2 Ru", 0.0], ["C to 4 Ru; C to 1 Ru (×7); C to 2 Ru", 0.18], ["C to 4 Ru; C to 1 Ru (×6); C to 2 Ru (×2)", 0.2], ["C to 4 Ru; C to 1 Ru (×7); C to 2 Ru", 0.32]], "structure_Å": "C1 0.00 0.00 0.87; C2 1.06 -0.15 1.85; C3 1.43 0.86 2.90; H4 1.13 1.88 2.59; H5 2.52 0.88 3.09; H6 0.92 0.62 3.85; C7 1.41 -1.57 2.04; C8 0.28 -2.49 2.03; H9 -0.66 -2.10 2.42; C10 0.55 -3.91 2.17; H11 -0.20 -4.55 2.64; C12 1.91 -4.38 1.99; C13 2.03 -5.75 1.53; H14 1.47 -6.51 2.09; C15 3.02 -3.43 2.05; H16 4.01 -3.83 2.29; C17 2.74 -2.04 2.27; H18 3.52 -1.36 2.64; Ru(s) 1.80 0.15 -0.23; Ru(s) 0.06 -2.00 -0.17; Ru(s) -0.24 1.87 0.00; Ru(s) -1.97 -0.27 0.05; Ru(s) 2.79 -2.33 0.13; Ru(s) 0.88 -4.53 0.11; Ru(s) 2.97 -6.16 -0.21"}, "run_times": ["a search for a fragment's poses with the learned potential PET-MAD (114 atoms): 2,095 s on 16 vCPUs (Intel Xeon).", "relaxations with a learned potential, and not DFT (114 atoms): 17 s on one shared H100.", "rev-vdW-DF2 relaxation of a slab, 5 runs (96 to 114 atoms): 107 to 297 s each on 16 vCPUs (AMD EPYC, Intel Xeon).", "rev-vdW-DF2 single point on a slab, with a search for lower electronic states, 3 runs (96 to 114 atoms): 80 to 923 s each on 16 vCPUs (AMD EPYC, Intel Xeon).", "r²SCAN+rVV10 single point on a slab, with a search for lower electronic states, 2 runs (96 to 114 atoms): 357 to 743 s each on 16 vCPUs (Intel Xeon).", "optB88-vdW single point on a slab, with a search for lower electronic states, 2 runs (96 to 114 atoms): 49 to 233 s each on 16 vCPUs (AMD EPYC, Intel Xeon).", "RPBE single point on a slab, with a search for lower electronic states, 2 runs (96 to 114 atoms): 49 to 107 s each on 16 vCPUs (AMD EPYC, Intel Xeon).", "rev-vdW-DF2 force constants of an adsorbate by finite differences in the DFT code, 3 runs (114 atoms): 1,194 to 2,360 s each on 16 vCPUs (AMD EPYC, Intel Xeon)."]}